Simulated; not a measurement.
{"formula": "Zr3SnO8", "space_group": "P-43m", "property": "second-order optical susceptibility", "method": {"name": "r²SCAN perturbation theory to third order, for the electrons at low frequency with the ions held", "program": "The DFT code, with our own scripts for the figures over directions", "known_error": "In our tests on 17 crystals with gaps over 1.5 eV in r²SCAN, a main entry was typically 15% from the one measured with infrared light and at worst 3 times it, in NaNO₂, and small entries were far rougher."}, "notes": ["The response has local fields but no excitons, and keeps r²SCAN's own gap, which is about 4.7 eV on its k-mesh, though a mesh can miss the band edges.", "d is half of χ⁽²⁾, in Voigt's notation with x, y and z along a, b and c. Symmetry, and Kleinman's at low frequency, gives the entries that aren't listed, and all change sign in the inverted crystal.", "A powder's d is Kurtz and Perry's root mean square over orientations, which ignores phase matching. The largest d is a size, without its sign.", "Miller's ratio is the powder's d over the cube of the mean linear susceptibility.", "A direction in square brackets is a lattice vector's.", "The values leave out spin–orbit coupling.", "The remaining notes are on the crystal's structure and ground state.", "The gap in r²SCAN is typically 20 to 30% too narrow, by our tests."], "structure": {"cell": {"a": 5.128}, "sites": [["Zr", "3c", 0, 0.5, 0.5], ["Sn", "1a", 0, 0, 0], ["O", "4e", 0.2219, 0.2219, 0.2219], ["O", "4e", 0.711, 0.711, 0.711]], "relaxed_in": "r²SCAN", "starting_structure": "a calculated one from the Alexandria database"}, "values": {"powder_d_pm_per_V": 3.89, "largest_d_with_pump_and_harmonic_polarised_alike_pm_per_V": 5.32, "light_polarised_for_that_d": "along [111]", "d_pm_per_V": {"d14": -4.61}, "refractive_index": 2.237, "miller_ratio_pm_per_V": 0.061}, "ground_state": {"method": "r²SCAN", "program": "dft", "energy_above_hull_meV_per_atom": 48, "magnetic_order": "none"}, "run_times": {"this_property": ["r²SCAN DFPT Raman tensors and χ⁽²⁾ with their ground state (12 atoms, 3×3×3 k-mesh, 4×4×4 k-mesh for the density and further k-points of its own for the field's response): 22 s on 16 vCPUs (AMD EPYC)."]}}